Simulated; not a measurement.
{"formula": "CsOsIrP2", "space_group": "I-4m2", "property": "orbital make-up of the electronic states", "method": {"name": "r²SCAN, with Löwdin's projections of the states", "program": "our DFT code", "known_error": "In our tests on 61 crystals, our DFT code and VASP agreed within 0.05 eV on a centre and 1 point on a share nine times in ten, but another choice of orbitals often changes a share by 10 to 60% of itself, and typically moves a centre by 0.1 eV, or by 0.3 for an early metal's d and 0.7 for a metal's p."}, "notes": ["Our DFT code projects the states on free atoms' orbitals, made orthogonal by Löwdin's method, and our own script averages over energy, so counts and shares are approximate.", "A shell's centre is the mean energy of the middle 80% of its filled states, over all its element's atoms, and its marks are the means around their 10% and 90% points. Its count includes its share of the bonds, so a formally empty shell has one too.", "Energies are from the Fermi level, and states are counted down to −12 eV, or −17 for Cs 5p and P 3p. A shell may have gaps between its marks, so its centre is a mean and needn't be a level. Weight in a distant band can pull a mark far out, and the centre too.", "Densities of states are of both spins, and are converged to about 5%, except beside narrow peaks and in dips. Those at the Fermi level are averaged over about 0.1 eV, so beside a steep edge they take in its tail.", "The empty d shell of Cs isn't projected on, though those of Ca, Sr and Ba are. So the other atoms' figures take in part of that weight, and can read up to about a fifth higher than they would beside one of those three.", "The rest of the states lies in shells that aren't named, such as most elements' outer s, or in no orbital, as between the atoms. Most metals' empty p shells aren't projected on, so their neighbours' counts and shares take in part of that weight.", "These states are calculated without spin–orbit coupling, which would split Cs 5p, Ir 5d and Os 5d."], "values": {"filled_shells": {"Cs 5p": {"electrons_per_atom": 6.0, "centre_eV": -9.47, "lower_mark_eV": -10.0, "upper_mark_eV": -8.7}, "Os 5d": {"electrons_per_atom": 7.2, "centre_eV": -2.95, "lower_mark_eV": -6.5, "upper_mark_eV": -0.7}, "Ir 5d": {"electrons_per_atom": 8.1, "centre_eV": -3.54, "lower_mark_eV": -6.5, "upper_mark_eV": -1.1}, "P 3p": {"electrons_per_atom": 3.6, "centre_eV": -4.4, "lower_mark_eV": -6.9, "upper_mark_eV": -1.3}}, "states_at_the_fermi_level_per_eV_per_atom": 0.22, "mean_states_per_eV_per_atom_in_ranges_from_the_fermi_level": {"−1.5 to 0 eV": 0.69, "−0.3 to 0 eV": 0.28, "0 to 0.3 eV": 0.2, "0 to 1.5 eV": 0.2}, "shares_at_the_fermi_level_percent": {"Os 5d": 34, "P 3p": 30, "Ir 5d": 24, "the rest": 12}, "states_at_the_fermi_level_per_eV_per_atom_of_its_element": {"Os 5d": 0.37, "Ir 5d": 0.26, "P 3p": 0.17}}, "structure": {"cell": {"a": 3.983, "c": 14.376}, "sites": [["Cs", "2a", 0, 0, 0], ["Os", "2c", 0, 0.5, 0.25], ["Ir", "2d", 0, 0.5, 0.75], ["P", "4e", 0, 0, 0.3347]], "relaxed_in": "r²SCAN", "starting_structure": "a calculated one from the Open Quantum Materials Database"}, "ground_state": {"method": "r²SCAN", "program": "our DFT code", "energy_above_hull_meV_per_atom": 0, "magnetic_order": "none"}, "notes_on_the_results": {"notes": ["Within 1.5 eV of the Fermi level the density of states, per eV and atom and averaged over about 0.1 eV, is highest (1.02) at −1.40 eV. It stays above half of that from −2.48 to −0.43 eV, which reaches beyond those 1.5 eV. Within 1.5 eV of the Fermi level it is lowest (0.14) at +0.50 eV."]}, "run_times": {"this_property": ["Our DFT code, r²SCAN single point with density of states (5 atoms, 9×9×9 k-mesh, 17×17×17 k-mesh for the density of states): 9 s on 16 vCPUs (AMD EPYC)."]}}